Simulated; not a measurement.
{"fragment": "Al(acac)(CH3)2", "formula": "AlC7H13O2", "abbreviations": {"acac": "acetylacetonate, C5H7O2"}, "face": "Ru(10-11)", "about": "Part of a network of reactions for the thermal atomic layer deposition of Ru on itself. The slab was cut from the crystal at rev-vdW-DF2's lattice (a = 2.711, c = 4.276 Å), and is 6.5 Å thick, with its lowest 50% of atoms held. In rev-vdW-DF2 its surface energy is 10% above that of the lowest face that was tried, (0001). In rev-vdW-DF2's tests of this slab with Cl, CO and an adatom, a finer k-mesh than the energies' moved an energy of adsorption by up to 0.02 eV (1.0%), a wider cell (where the site was the same) by 0.008 eV (0.4%), and more held layers by 0.09 eV (4.8%), where the percentages are of those energies' mean size.", "method": "Plane-wave PAW DFT. rev-vdW-DF2 made the structures and vibrations, from starts that learned potentials proposed, and r²SCAN+rVV10, optB88-vdW and RPBE are single points on those structures. optB88-vdW is close kin to rev-vdW-DF2, so their agreement shows little, and RPBE has no dispersion, so it binds large fragments too weakly. A star marks what is adsorbed. Each fragment is alone in its cell on a clean face, where a film that grows is crowded and rough. Energies are electronic, with no zero-point energy unless they say so. The slab is Ru96, with its lowest 48 atoms held, in a cell of 1.59 nm² by 25 Å, with a dipole correction. Its k-mesh is 2×2 shifted for structures and 2×2 shifted for energies, which are extrapolated from a Gaussian smearing of 0.2 eV. Each energy had a search for lower electronic states. rev-vdW-DF2's also tested for a magnet, and the other methods have spin only where it found one. Free molecules and solids were relaxed in rev-vdW-DF2 too, in cells and meshes of their own, and each method has one cutoff for them and the slab. Atoms count as bonded within 1.22 times the sum of their covalent radii plus 0.1 Å, and hollows of different stacking aren't told apart. Wavenumbers are with the slab held still, so by the reduced mass the stretch of a bond to one of its atoms is too low, by up to about half where that atom is much the lighter.", "search": "The learned potential PET-MAD relaxed 112 starts, which were made by docking it at random sites. It then tried 96 changes to the lowest. Another learned potential relaxed 144 more starts. DFT relaxed 4 of the proposed structures.", "known_errors": ["Against 9 binding energies of H, O and small molecules on Ru, Rh and Ir, derived from measurements, the mean absolute error was 0.33 eV (29% of the mean size) in rev-vdW-DF2, 0.49 (43%) in r²SCAN+rVV10, 0.33 (29%) in optB88-vdW and 0.29 (25%) in RPBE. In rev-vdW-DF2, all of them were too strong. RPBE's error is mostly that of NH₃ and two alkanes, which it binds too weakly or not at all. In rev-vdW-DF2, 7 differences between them of over 0.2 eV (0.61 on average) were 25% off, and 100% had the right sign. So rev-vdW-DF2 missed our pass mark (0.2 eV and 25%, with differences under 50% off and 85% right in sign). Trends between faces are barely tested. No measured case had a halogen, a precursor or a large ligand, or was on Mo or a compound.", "In all 26 whole reactions that were checked against tabulated enthalpies (of metal halides, carbonyls and RuO₄), all four methods put the way from the gaseous precursor to the film too far uphill, by a mean 1.6 to 1.9 eV a molecule (47% to 57% of the mean size). Their spread doesn't show this error, and how it's shared among the steps is unknown.", "A random 75 early fragments were searched again, about three times as hard and from another seed. In rev-vdW-DF2 that found a state over 0.1 eV lower (3% of a mean formation energy) in 6 of them, by at most 0.8 eV. The larger ones among them had had about 50 to 65 starts on PET-MAD, where later ones have 112."], "first_starts_that_became_something_else_on_PET-MAD": {"Al(acac)(CH3)* + CH3*": 48, "Al(CH3C(O)CC(CH3)O)(CH3)* + CH3* + H*": 7, "Al(cyclo[C(CH3)(O)CHC(CH3)O])(CH3)2*": 1, "Al(CH3C(O)CC(CH3)O)(CH3)2* + H*": 1}, "adsorption_energy_eV": {"reaction": "Al(acac)(CH3)2(g) → Al(acac)(CH3)2*", "rev-vdW-DF2": -3.06, "r²SCAN+rVV10": -3.6, "optB88-vdW": -2.9, "RPBE": -0.41, "range": "3.19 eV, 128% of their mean size (0.70 eV without RPBE)", "signs": "agree"}, "formation_energy_eV": {"reaction": "Al(solid) + 7 CH4(g) + 2 H2O(g) → Al(acac)(CH3)2* + 9.5 H2(g)", "rev-vdW-DF2": 1.62, "r²SCAN+rVV10": 1.77, "optB88-vdW": 1.41, "RPBE": 5.38, "range": "3.97 eV, 156% of their mean size (0.36 eV without RPBE)", "signs": "agree"}, "desorption": {"about": "Whole, by detailed balance with an ideal gas, assuming that every collision sticks with no barrier, on 15 sites a nm². It may react sooner. The adsorbate's atoms vibrate harmonically on a rigid slab, with imaginary modes and those under 50 cm⁻¹ raised to that, which understates the entropy of what is loosely bound.", "°C": [200, 300, 400], "rev-vdW-DF2_zero_point_change_on_adsorbing_eV": -0.05, "free_energy_of_adsorption_at_10_Pa_eV": {"rev-vdW-DF2": [-1.45, -1.1, -0.76], "r²SCAN+rVV10": [-2.0, -1.65, -1.3], "optB88-vdW": [-1.29, -0.95, -0.6]}, "log10_rate_constant_per_s": {"rev-vdW-DF2": [-11.7, -5.9, -1.9], "r²SCAN+rVV10": [-17.5, -10.7, -6.0], "optB88-vdW": [-10.0, -4.5, -0.8], "range": [7.5, 6.2, 5.2]}, "unbound_at_this_structure_or_too_weakly_bound_for_a_rate_in": ["RPBE"]}, "in_rev-vdW-DF2": {"bonded": "Al to 3 Ru; C to 2 Ru (×2); H to 1 Ru; C to 1 Ru (×2); O to 1 Ru (×2)", "bonds_to_the_slab_Å": {"Al1–Ru(s)": [2.55, 2.87, 3.07], "C6–Ru(s)": [2.23, 2.29], "H7–Ru(s)": [1.89], "C14–Ru(s)": [2.14], "O15–Ru(s)": [2.14], "C16–Ru(s)": [2.37, 2.45], "C18–Ru(s)": [2.12], "O23–Ru(s)": [2.14]}, "own_bonds_Å": {"Al1–C2": 1.97, "Al1–C6": 2.49, "C6–H7": 1.18, "C10–C14": 1.51, "Al1–O15": 1.86, "C14–O15": 1.4, "C14–C16": 1.47, "C16–C18": 1.46, "C18–C19": 1.51, "Al1–O23": 1.83, "C18–O23": 1.39}, "bader_charge_e": -0.39, "bader_charges_e": {"Al1": 2.3, "C2": -0.69, "C6": -0.42, "C10": 0.03, "C14": 0.4, "O15": -1.23, "C16": -0.16, "C18": 0.41, "C19": 0.03, "O23": -1.23}, "work_function_eV": {"clean": 5.2, "with_it": 4.56}, "d_band_centre_of_the_bonded_atoms_when_clean_eV": -1.38, "largest_move_of_a_slab_atom_Å": 0.15, "wavenumbers_cm-1": "63 73 80 111 127 136 161 177 193 211 238 250 256 265 286 295 308 324 364 390 399 405 477 516 545 571 599 622 639 676 680 771 787 825 867 939 983 991 1005 1050 1141 1181 1183 1206 1276 1303 1343 1345 1357 1397 1401 1406 1410 1420 1421 1437 2134 2879 2894 2895 2923 2931 2960 2967 2989 3021 3022 3025 3065", "poses_and_their_eV_above_it_on_the_structures_mesh": [["Al to 3 Ru; C to 2 Ru (×2); H to 1 Ru; C to 1 Ru (×2); O to 1 Ru (×2)", 0.0], ["Al to 1 Ru; C to 1 Ru (×3); O to 1 Ru (×2); C to 2 Ru", 0.26], ["Al to 3 Ru; C to 2 Ru; H to 1 Ru; C to 1 Ru (×3); O to 1 Ru (×2)", 0.31], ["C to 1 Ru (×2); O to 1 Ru (×2); C to 2 Ru", 0.65]], "structure_Å": "Al1 0.00 0.00 2.22; C2 0.60 -0.05 4.09; H3 1.52 0.55 4.19; H4 -0.16 0.41 4.74; H5 0.82 -1.05 4.48; C6 0.36 -2.43 1.82; H7 0.05 -3.56 1.65; H8 -0.33 -2.14 2.63; H9 1.35 -2.64 2.26; C10 -3.91 -0.04 3.00; H11 -4.79 0.61 3.06; H12 -4.21 -1.05 2.68; H13 -3.46 -0.12 4.01; C14 -2.88 0.51 2.04; O15 -1.80 -0.37 1.90; C16 -2.59 1.95 2.09; H17 -3.35 2.54 2.61; C18 -1.28 2.59 2.02; C19 -0.98 3.76 2.93; H20 -0.12 4.34 2.54; H21 -0.70 3.40 3.94; H22 -1.84 4.44 3.02; O23 -0.15 1.79 1.85; Ru(s) 0.04 1.45 -0.25; Ru(s) -1.73 -0.68 -0.22; Ru(s) 0.94 -1.11 0.12; Ru(s) -0.84 -3.20 0.02; Ru(s) -3.74 1.01 0.14; Ru(s) -2.02 3.12 0.11"}, "run_times": ["a search for a fragment's poses with the learned potential PET-MAD (119 atoms): 1,028 s on 16 vCPUs (AMD EPYC).", "relaxations with a learned potential, and not DFT (119 atoms): 51 s on one shared H100.", "rev-vdW-DF2 relaxation of a slab, 5 runs (96 to 119 atoms): 107 to 1,558 s each on 16 vCPUs (Intel Xeon).", "rev-vdW-DF2 single point on a slab, with a search for lower electronic states, 3 runs (96 to 119 atoms): 45 to 1,739 s each on 16 vCPUs (AMD EPYC, Intel Xeon).", "r²SCAN+rVV10 single point on a slab, with a search for lower electronic states, 2 runs (96 to 119 atoms): 369 to 422 s each on 16 vCPUs (AMD EPYC, Intel Xeon).", "optB88-vdW single point on a slab, with a search for lower electronic states, 2 runs (96 to 119 atoms): 58 to 103 s each on 16 vCPUs (AMD EPYC).", "RPBE single point on a slab, with a search for lower electronic states, 2 runs (96 to 119 atoms): 39 to 65 s each on 16 vCPUs (AMD EPYC, Intel Xeon).", "rev-vdW-DF2 force constants of an adsorbate by finite differences in the DFT code, 4 runs (119 atoms): 1,254 to 3,339 s each on 16 vCPUs (AMD EPYC, Intel Xeon)."]}